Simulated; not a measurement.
{"formula": "BaCuMnS3", "space_group": "Cmcm", "property": "relaxed structure and formation energy", "method": {"name": "r²SCAN", "program": "dft", "known_error": "On magnetic metals in our tests, it missed measured formation enthalpies by 0.08 eV per atom and volumes by 2% on average. Its competing phases and elements may have used any of our builds. Put on one zero, their energies agreed within 0.13 meV per atom in nine of ten, but about one magnetic run in fifty ended in another state."}, "notes": ["A learned potential took the relaxation's first steps, and DFT finished it. No distortion of lower symmetry was looked for, except any that an order of spins or orbitals brings, so the crystal may be unstable against one.", "The hull is built from a list of measured and predicted phases of these elements, in the same method. Most of those were relaxed by a learned potential and then loosely by DFT, which in a few left the potential's cell as it was.", "In our tests the cohesive energies of 22 transition metals missed by 0.4 eV per atom on average, and a compound carries its elements' errors in proportion.", "The states at the Fermi level are averaged over about 0.1 eV.", "A label such as S1 counts that element's sites, in the structure's order.", "The formation energy is relative to bcc Ba, fcc Cu, antiferromagnetic δ-Mn (lower in r²SCAN than its usual form) and orthorhombic S₈.", "Our list of phases has no other structure of this formula, so none was compared.", "Without a U, r²SCAN can turn an insulating sulfide or selenide with moments into a metal, as r²SCAN did GaV₄S₈ in our tests, though most such metals had no gap in HSE06 either.", "r²SCAN can give a metal moments that are too large, or that the real one lacks, and can choose the wrong order."], "structure": {"cell": {"a": 3.878, "b": 13.329, "c": 9.568}, "sites": [["Ba", "4c", 0, 0.2534, 0.25], ["Cu", "4c", 0, 0.535, 0.25], ["Mn", "4a", 0, 0, 0], ["S", "4c", 0, 0.9433, 0.25], ["S", "8f", 0, 0.3749, 0.5473]], "relaxed_in": "r²SCAN", "before_relaxation": {"source": "a calculated one from the Open Quantum Materials Database", "space_group": "Cmcm", "cell": {"a": 3.877, "b": 13.356, "c": 9.534}, "sites": [["Ba", "4c", 0, 0.2517, 0.25], ["Cu", "4c", 0, 0.5331, 0.25], ["Mn", "4a", 0, 0, 0], ["S", "4c", 0, 0.94, 0.25], ["S", "8f", 0, 0.3772, 0.5449]]}}, "values": {"formation_energy_eV_per_atom": -1.257, "energy_above_hull_meV_per_atom": 48, "cohesive_energy_eV_per_atom": 4.26, "band_gap_eV": 0.0, "states_at_fermi_level_per_eV_per_atom": 0.46, "unenhanced_sommerfeld_coefficient_mJ_per_K2_per_mol_of_atoms": 1.08, "density_g_per_cm3": 4.73, "volume_Å3_per_atom": 20.61, "magnetic_order": "ferromagnetic", "kind_of_order_is_decided_in_this_method": true, "net_moment_μB_per_formula_unit": 4.0, "dimensions_of_bonding": 3, "is_polar": false, "nearest_neighbours_Å": {"Cu–S": 2.28, "Mn–S": 2.51, "Ba–S": 3.19}, "neighbours": {"Ba": "8 S (2 at 3.19, 4 at 3.23 and 2 at 3.27 Å)", "Cu": "4 S (2 at 2.28 and 2 at 2.29 Å) [CuS₄ tetrahedron, angles 106 to 116°]", "Mn": "6 S (2 at 2.51 and 4 at 2.60 Å) [MnS₆ octahedron, angles 83 to 97°]", "S1": "2 Cu at 2.29 Å, 2 Mn at 2.51 Å and 2 Ba at 3.19 Å", "S2": "1 Cu at 2.28 Å, 2 Mn at 2.60 Å and 3 Ba (2 at 3.23 and 1 at 3.27 Å)"}, "shortest_distances_of_other_pairs_Å": {"Cu–Mn": 3.11, "Ba–Cu": 3.5, "Ba–Ba": 3.88, "Cu–Cu": 3.88, "Mn–Mn": 3.88}, "lowest_mixture_of_other_formulas": [{"formula": "BaCu3S3", "space_group": "Pm-3n", "share_of_atoms": 0.292, "formation_energy_eV_per_atom": -0.911, "structure_is_from": "Alexandria"}, {"formula": "CuMn2S4", "space_group": "Fd-3m", "share_of_atoms": 0.292, "formation_energy_eV_per_atom": -0.788, "structure_is_by_analogy": true}, {"formula": "Ba2MnS3", "space_group": "Pnma", "share_of_atoms": 0.25, "formation_energy_eV_per_atom": -2.027, "structure_is_from": "the Materials Project"}, {"formula": "BaMnS2", "space_group": "Pnma", "share_of_atoms": 0.167, "formation_energy_eV_per_atom": -1.811, "structure_is_from": "the Materials Project"}], "energy_above_that_mixture_meV_per_atom": 48}, "notes_on_the_results": {"notes": ["Through its 8 S, Ba shares faces with 2 Ba, edges with 4 Ba, 3 Cu and 6 Mn, and corners with 4 Cu and 4 Mn. Through its 4 S, Cu shares edges with 3 Ba and 4 Mn, and corners with 4 Ba and 2 Cu (Cu–S–Cu 116°). Through its 6 S, Mn shares edges with 6 Ba, 4 Cu and 2 Mn, and corners with 4 Ba and 2 Mn (Mn–S–Mn 145°)."]}, "run_times": {"relaxation_and_ground_state": ["The learned potential PET-OMat, first guess at the structure, which DFT may not use (12 atoms): 14 s on 4 vCPUs (AMD EPYC).", "r²SCAN single point, 2 runs (12 atoms, spin-polarised): 13 s (48 k-points) and 27 s (160 k-points, light settings) on 4 vCPUs (AMD EPYC).", "r²SCAN single point, 12 runs (spin-polarised): from 10 s (12 atoms, 160 k-points, light settings) to 55 s (48 atoms, 48 k-points, light settings) on 16 vCPUs (AMD EPYC), summing to 5.0 min.", "r²SCAN relaxation, 2 runs (spin-polarised): 20 s (12 atoms, 160 k-points, 6 steps) and 32 s (24 atoms, 84 k-points, 5 steps) on 16 vCPUs (AMD EPYC).", "r²SCAN single point with band energies, 2 runs (12 atoms, 432 k-points, spin-polarised): 20 s (bands at 8 k-points) and 34 s (bands at 168 k-points) on 16 vCPUs (AMD EPYC).", "Together these used 1.9 vCPU-hours."]}}